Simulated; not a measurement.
{"material": "amorphous SiO₂/largely crystalline HfO₂ with an oxide layer of 75% Al and 25% Sn", "family": "dipole layers between amorphous silica and largely crystalline hafnia", "design": {"dopant": "Sn", "codopant": "Al", "share": 75}, "added_cations_1e14_per_cm2": {"Al": 5.44, "Sn": 1.81}, "method": "Learned potentials made this structure. NEP89 quenched the two films, and PET-MAD relaxed them, and then, with every mass set to 25 u, melted the middle of the stack at 5000 K, held it at 3200 K for 4.5 ps, cooled it to 1400 K in 9 ps and then to 100 K, and relaxed it. r²SCAN at 500 eV (PAW, Γ point, dipole correction) then relaxed it for up to 12 steps, towards 0.12 eV/Å. Atoms tagged 0 stayed where the potentials put them, and those tagged 2 moved as one body. The undoped stacks' and crystalline oxides' values were calculated beforehand in the DFT code, with the same PAW files. A threshold shift is the vacuum step of a blank, which is the same stack with a layer of HfO₂, less this stack's.", "check_against_measurements": "This method missed its check: for six elements, differences between mean shifts were 0.32 V off, where 0.25 was allowed and predicting no change gives 0.44. That supports a large change's direction, and not its size. The other quantities are unchecked. Measured with Al alone, in other stacks: +40 mV for each 10¹⁴/cm² (Suarez-Segovia et al., IEEE Electron Device Letters), and +0.12 V for 0.56 nm of its oxide (Zheng et al., IEEE Transactions on Electron Devices, 2022). No measured shift was compared for Sn.", "limits": "There is no silicon channel, gate metal or fixed charge, and the layer was put at the interface by hand. The potentials have no explicit long-range electrostatics. PET-MAD's energies favour large dipoles more than r²SCAN's do, so it probably exaggerates differences between layers. The slab's free faces can set its gap. The melt's height is fixed by an assumed volume for each oxide, which the added thickness mostly repeats.", "note": "This is one small glass. Its step scatters from glass to glass by 0.6 to 1.2 V, depending on the layer, so only the mean of many is a prediction. A state's shares are as the DFT code divides it among the atoms, and another division would give other shares.", "zero_of_the_shifts": "The blank only adds HfO₂ to HfO₂, which should shift nothing, yet its vacuum step lies 0.26 ± 0.05 V from that of the stack with no layer, for an unknown cause. So the zero of these shifts is unsure by about that much, and those from the blank were mostly more negative than the measured ones. This layer's mean shift is negative from the blank and positive from the stack with no layer, so the calculation doesn't show which way it moves a threshold.", "threshold_shift_of_all_cells_V": {"mean": -0.05, "standard_error": 0.076, "cells": 117, "mean_from_the_stack_with_no_layer": 0.253}, "r2SCAN": {"vacuum_step_hafnia_less_silica_eV": -1.054, "slab_gap_eV": 3.244, "highest_filled_state_shares": {"O": 0.94, "Si": 0.0, "Hf": 0.02, "Al": 0.02, "Sn": 0.02}, "lowest_empty_state_shares": {"O": 0.59, "Si": 0.04, "Hf": 0.04, "Al": 0.05, "Sn": 0.29}, "threshold_shift_V": -0.874, "largest_force_left_eV_per_angstrom": 0.093, "dopants": {"Al": {"effective_coordination_number": 4.13, "oxygen_bond_angstrom": 1.777, "share_of_its_oxygens_on_Si": 0.18, "share_of_its_oxygens_on_Hf": 0.59}, "Sn": {"effective_coordination_number": 4.83, "oxygen_bond_angstrom": 2.022, "share_of_its_oxygens_on_Si": 0.33, "share_of_its_oxygens_on_Hf": 0.33}}, "Si_O_Si_bridges": 44, "oxygens_on_one_Si": 8, "O_O_bonds": 0}, "structure_from_the_learned_potentials": {"cell_angstrom": [10.5, 10.5, 29.0], "elements": "O O O O Si O O Si Si Si O O Si O O O O Si Si O O O O O Si Si O Si O O O O O Si Si Si O Si Si Si Si O O O O O O Si O O O O O O O O O O Si Si Si O O Si O O Si O O O Si O O O O O Hf O O Hf O O O O Hf O O O O O O O Hf O Hf O Hf O O Hf O O Hf Hf Hf Hf O Hf Hf O O Hf O O Hf O O O O O O Hf Hf O Hf O O O O O Hf Hf Hf O O Hf O Hf O O Hf O O O O Al O O O Sn Al O Al O O Sn O O O Al O O Al Al O", "tags": "101101000001100010010001011001010111111110001101100101011110111010010001211112222122122111112211122211121112211212122121211121121212222212211222111111111111111111111", "positions_angstrom": [[2.608, 6.694, 10.459], [8.428, 9.501, 7.614], [1.356, 2.514, 9.721], [9.624, 6.572, 13.507], [6.46, 1.243, 6.138], [7.498, 7.954, 14.917], [7.334, 5.438, 5.855], [0.918, 10.482, 6.652], [5.293, 10.36, 8.383], [8.407, 6.592, 6.313], [3.147, 2.494, 6.221], [8.953, 4.454, 12.249], [6.567, 7.75, 11.073], [2.041, 4.934, 6.191], [6.105, 4.55, 8.105], [6.341, 0.931, 7.73], [5.19, 10.287, 10.005], [0.314, 2.493, 8.465], [7.405, 8.448, 8.31], [1.524, 10.456, 10.252], [0.814, 1.424, 7.375], [8.409, 8.034, 5.483], [5.873, 8.886, 7.921], [4.673, 5.112, 10.372], [0.693, 5.272, 7.059], [5.174, 10.236, 11.621], [5.625, 1.23, 12.086], [3.574, 0.929, 6.266], [9.287, 2.164, 8.858], [5.292, 2.674, 9.801], [3.861, 0.274, 7.742], [3.797, 9.904, 12.363], [2.281, 0.068, 5.754], [0.477, 9.528, 9.424], [6.811, 4.093, 15.14], [10.275, 5.384, 12.559], [5.445, 4.637, 15.856], [1.096, 6.593, 9.904], [9.094, 1.21, 10.174], [7.428, 4.93, 12.354], [2.876, 0.507, 13.252], [7.872, 6.982, 7.805], [10.147, 10.115, 5.704], [5.003, 0.852, 5.468], [6.439, 9.096, 12.141], [0.4, 8.043, 9.988], [0.218, 3.897, 7.724], [6.286, 2.304, 11.033], [2.252, 1.582, 12.16], [9.927, 5.966, 6.288], [1.153, 6.205, 8.287], [7.178, 6.407, 11.676], [7.592, 0.254, 5.478], [1.654, 10.224, 13.963], [3.555, 4.084, 8.232], [7.58, 1.434, 10.605], [4.094, 6.161, 12.732], [6.599, 3.71, 11.719], [1.241, 1.418, 10.935], [6.264, 4.364, 6.473], [4.015, 6.368, 11.14], [9.528, 10.215, 9.728], [0.279, 5.74, 11.025], [4.898, 4.13, 9.145], [10.162, 1.564, 11.361], [6.743, 2.852, 6.023], [3.355, 4.049, 6.606], [0.922, 4.608, 13.367], [0.94, 9.397, 7.856], [4.732, 4.597, 5.918], [8.635, 9.6, 6.005], [7.486, 8.351, 9.918], [4.543, 9.6, 21.717], [9.896, 0.726, 16.186], [8.662, 6.678, 17.582], [5.933, 0.712, 19.472], [9.87, 3.728, 17.346], [7.312, 0.853, 23.476], [2.014, 9.598, 21.51], [0.772, 2.6, 23.099], [7.312, 7.856, 23.488], [5.508, 3.065, 18.581], [7.312, 4.349, 23.482], [4.869, 4.354, 23.525], [4.388, 1.071, 18.228], [4.869, 7.848, 23.528], [4.548, 2.602, 21.712], [8.533, 7.91, 19.864], [5.77, 5.799, 18.262], [8.143, 4.363, 19.735], [0.688, 4.633, 18.742], [3.32, 6.082, 17.826], [6.017, 2.6, 23.105], [9.791, 9.599, 21.719], [4.331, 4.358, 17.541], [3.077, 4.43, 19.868], [7.253, 2.467, 19.369], [4.87, 0.852, 23.528], [7.263, 6.109, 21.527], [6.016, 9.6, 23.108], [0.476, 3.143, 15.939], [0.651, 7.8, 19.93], [4.661, 7.694, 18.205], [0.767, 6.1, 23.101], [1.837, 2.821, 19.382], [2.051, 9.435, 19.411], [2.829, 0.919, 19.82], [3.429, 7.85, 21.996], [6.012, 6.101, 23.108], [10.245, 8.261, 15.817], [0.45, 10.073, 18.495], [8.676, 7.852, 22.01], [2.942, 4.648, 15.528], [7.262, 9.602, 21.523], [7.372, 6.231, 19.309], [4.546, 6.102, 21.708], [10.124, 4.354, 23.53], [8.482, 0.826, 19.896], [2.065, 7.853, 23.474], [6.165, 9.027, 17.562], [9.792, 6.104, 21.715], [1.879, 6.193, 19.343], [7.15, 9.59, 19.353], [1.361, 7.589, 17.719], [3.432, 4.351, 21.993], [6.02, 7.851, 19.713], [3.08, 2.682, 17.815], [2.019, 2.603, 21.51], [9.052, 9.89, 13.385], [2.066, 4.347, 23.468], [3.957, 6.183, 14.728], [3.434, 0.85, 21.994], [8.68, 4.352, 22.008], [10.125, 0.852, 23.528], [9.795, 2.604, 21.716], [0.771, 9.598, 23.1], [0.267, 5.683, 15.972], [8.682, 0.852, 22.005], [2.065, 0.848, 23.464], [2.386, 7.278, 14.825], [9.921, 8.239, 18.325], [2.016, 6.107, 21.515], [10.123, 7.848, 23.532], [7.268, 2.606, 21.521], [8.217, 4.572, 15.911], [9.615, 0.775, 17.95], [6.252, 10.1, 14.652], [3.291, 7.748, 19.855], [4.899, 7.538, 15.946], [10.385, 10.066, 14.79], [5.494, 1.25, 14.877], [8.58, 9.73, 17.939], [7.496, 9.299, 13.684], [5.215, 1.106, 16.558], [8.378, 2.324, 17.725], [8.915, 6.531, 15.424], [0.181, 2.169, 18.524], [6.642, 2.577, 14.685], [3.611, 9.599, 18.101], [1.26, 4.392, 15.057], [5.013, 7.603, 10.715], [3.878, 1.265, 14.215], [6.164, 8.758, 15.864], [1.206, 7.215, 16.032], [6.88, 5.141, 13.862]]}, "structure_after_r2SCAN": {"cell_angstrom": [10.5, 10.5, 29.0], "elements": "O O O O Si O O Si Si Si O O Si O O O O Si Si O O O O O Si Si O Si O O O O O Si Si Si O Si Si Si Si O O O O O O Si O O O O O O O O O O Si Si Si O O Si O O Si O O O Si O O O O O Hf O O Hf O O O O Hf O O O O O O O Hf O Hf O Hf O O Hf O O Hf Hf Hf Hf O Hf Hf O O Hf O O Hf O O O O O O Hf Hf O Hf O O O O O Hf Hf Hf O O Hf O Hf O O Hf O O O O Al O O O Sn Al O Al O O Sn O O O Al O O Al Al O", "tags": "101101000001100010010001011001010111111110001101100101011110111010010001211112222122122111112211122211121112211212122121211121121212222212211222111111111111111111111", "positions_angstrom": [[2.603, 6.736, 10.435], [8.428, 9.501, 7.614], [1.37, 2.54, 9.697], [9.592, 6.691, 13.372], [6.46, 1.243, 6.138], [7.491, 8.128, 14.78], [7.334, 5.438, 5.855], [0.918, 10.482, 6.652], [5.293, 10.36, 8.383], [8.407, 6.592, 6.313], [3.147, 2.494, 6.221], [8.945, 4.511, 12.225], [6.553, 7.803, 11.022], [2.041, 4.934, 6.191], [6.105, 4.55, 8.105], [6.341, 0.931, 7.73], [5.176, 10.323, 9.999], [0.314, 2.493, 8.465], [7.405, 8.448, 8.31], [1.537, 10.482, 10.244], [0.814, 1.424, 7.375], [8.409, 8.034, 5.483], [5.873, 8.886, 7.921], [4.669, 5.135, 10.348], [0.693, 5.272, 7.059], [5.161, 10.296, 11.608], [5.638, 1.28, 12.076], [3.574, 0.929, 6.266], [9.287, 2.164, 8.858], [5.288, 2.678, 9.792], [3.861, 0.274, 7.742], [3.791, 9.975, 12.362], [2.281, 0.068, 5.754], [0.487, 9.548, 9.426], [6.785, 4.284, 15.041], [10.254, 5.466, 12.484], [5.431, 4.825, 15.765], [1.095, 6.619, 9.879], [9.105, 1.221, 10.181], [7.423, 4.999, 12.275], [2.891, 0.618, 13.219], [7.872, 6.982, 7.805], [10.147, 10.115, 5.704], [5.003, 0.852, 5.468], [6.408, 9.142, 12.092], [0.406, 8.066, 9.988], [0.218, 3.897, 7.724], [6.306, 2.336, 11.012], [2.295, 1.668, 12.099], [9.927, 5.966, 6.288], [1.153, 6.205, 8.287], [7.187, 6.444, 11.545], [7.592, 0.254, 5.478], [1.649, 10.376, 13.936], [3.555, 4.084, 8.232], [7.588, 1.444, 10.605], [4.133, 6.256, 12.662], [6.619, 3.758, 11.654], [1.26, 1.452, 10.907], [6.264, 4.364, 6.473], [4.024, 6.415, 11.076], [9.539, 10.23, 9.731], [0.247, 5.745, 10.94], [4.898, 4.13, 9.145], [10.187, 1.594, 11.348], [6.743, 2.852, 6.023], [3.355, 4.049, 6.606], [0.921, 4.736, 13.293], [0.94, 9.397, 7.856], [4.732, 4.597, 5.918], [8.635, 9.6, 6.005], [7.504, 8.425, 9.909], [4.509, 9.862, 21.507], [9.823, 0.996, 16.022], [8.639, 6.906, 17.397], [5.894, 0.956, 19.305], [9.8, 3.987, 17.236], [7.278, 1.115, 23.267], [1.98, 9.86, 21.301], [0.738, 2.862, 22.889], [7.278, 8.118, 23.278], [5.443, 3.299, 18.442], [7.278, 4.61, 23.273], [4.834, 4.616, 23.315], [4.353, 1.314, 18.049], [4.834, 8.11, 23.318], [4.513, 2.864, 21.502], [8.494, 8.168, 19.657], [5.715, 6.038, 18.124], [8.113, 4.615, 19.518], [0.651, 4.89, 18.588], [3.27, 6.358, 17.618], [5.983, 2.862, 22.896], [9.756, 9.861, 21.51], [4.25, 4.594, 17.438], [3.07, 4.686, 19.628], [7.195, 2.714, 19.18], [4.836, 1.114, 23.318], [7.229, 6.37, 21.318], [5.981, 9.862, 22.899], [0.424, 3.373, 15.862], [0.605, 8.065, 19.738], [4.627, 7.94, 18.034], [0.733, 6.362, 22.892], [1.791, 3.068, 19.188], [2.006, 9.695, 19.2], [2.779, 1.17, 19.625], [3.395, 8.112, 21.787], [5.977, 6.363, 22.899], [10.219, 8.477, 15.64], [0.399, 10.333, 18.296], [8.642, 8.114, 21.8], [2.927, 4.825, 15.45], [7.228, 9.864, 21.314], [7.332, 6.484, 19.123], [4.512, 6.364, 21.499], [10.09, 4.616, 23.32], [8.456, 1.076, 19.672], [2.031, 8.115, 23.265], [6.132, 9.254, 17.387], [9.758, 6.366, 21.506], [1.836, 6.461, 19.144], [7.105, 9.838, 19.161], [1.338, 7.873, 17.539], [3.398, 4.613, 21.784], [5.976, 8.107, 19.544], [3.024, 2.897, 17.624], [1.984, 2.865, 21.301], [9.052, 10.07, 13.242], [2.031, 4.609, 23.258], [3.954, 6.34, 14.637], [3.4, 1.112, 21.784], [8.646, 4.614, 21.799], [10.091, 1.114, 23.318], [9.76, 2.866, 21.506], [0.736, 9.86, 22.891], [0.266, 5.923, 15.833], [8.648, 1.113, 21.796], [2.031, 1.11, 23.255], [2.388, 7.439, 14.663], [9.881, 8.505, 18.13], [1.982, 6.369, 21.305], [10.089, 8.11, 23.322], [7.233, 2.868, 21.312], [8.193, 4.789, 15.788], [9.534, 1.033, 17.802], [6.274, 10.287, 14.509], [3.25, 8.009, 19.655], [4.894, 7.741, 15.786], [10.345, 10.308, 14.675], [5.529, 1.437, 14.753], [8.527, 9.972, 17.734], [7.511, 9.462, 13.561], [5.279, 1.326, 16.435], [8.307, 2.574, 17.535], [8.91, 6.728, 15.28], [0.101, 2.424, 18.404], [6.648, 2.778, 14.554], [3.576, 9.85, 17.904], [1.249, 4.586, 14.985], [5.014, 7.644, 10.619], [3.891, 1.403, 14.156], [6.154, 8.949, 15.705], [1.202, 7.455, 15.863], [6.844, 5.308, 13.749]]}, "run_times": ["melt and quench of 2 cells with the learned potential PET-MAD, 64 runs (165 atoms): 2,051 to 6,573 s each on 4 vCPUs (AMD EPYC, Intel Xeon).", "r²SCAN relaxation, 127 runs (165 atoms): 98 to 1,062 s each on 16 vCPUs (AMD EPYC, Intel Xeon).", "HSE06 single point, 3 runs (165 atoms): 389 to 684 s each on 16 vCPUs (AMD EPYC)."]}